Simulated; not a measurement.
{"formula": "MgH2", "space_group": "P4_2/mnm", "property": "relaxed structure and ground state", "method": {"name": "revPBE+D3", "program": "dft", "in_general": "The crystal is relaxed with density functional theory in a plane-wave PAW code, using revPBE+D3, with spin. That is revPBE, a GGA functional, with the D3(BJ) correction for dispersion forces. DFT starts from a learned potential's guess (PET-MAD or PET-OMat) where that lies near the starting structure, and from the starting structure too where the guess goes far. A few collinear magnetic orders are tried wherever a moment survives, and the relaxation keeps the starting symmetry unless such an order lowers it. All this is at 0 K, for perfectly ordered crystals, without zero-point energy, spin–orbit coupling or a Hubbard U."}, "structure": {"cell": {"a": 4.392, "c": 2.985}, "sites": [["Mg", "2a", 0, 0, 0], ["H", "4f", 0.3044, 0.3044, 0]], "relaxed_in": "revPBE+D3", "starting_structure": "a measured one from the Crystallography Open Database", "before_relaxation": {"space_group": "P4_2/mnm", "cell": {"a": 4.517, "c": 3.021}, "sites": [["Mg", "2a", 0, 0, 0], ["H", "4f", 0.306, 0.306, 0]]}}, "values": {"volume_Å3_per_atom": 9.6, "density_g_per_cm3": 1.52, "formation_energy_eV_per_atom": -0.204, "band_gap_eV": 3.86, "least_direct_gap_eV": 4.85, "magnetic_order": "none"}, "measured": ["Measured at an unlisted temperature: a = 4.517 Å and c = 3.021 Å (Ellinger et al., Journal of the American Chemical Society 77, 2647, 1955; COD 4124639). The relaxed volume is 6.6% smaller. In the measured cell, the relaxed fractional coordinates put every atom within 0.01 Å of its measured place."], "notes_on_the_results": {"notes": ["Relaxed MgH₂: space group P4_2/mnm, 6 atoms in the primitive cell, 9.60 Å³ per atom, 1.52 g/cm³", "Neighbours: Mg has 6 H (2 at 1.89 and 4 at 1.92 Å) [MgH₆ octahedron, angles 78 to 102°]. H has 3 Mg (1 at 1.89 and 2 at 1.92 Å). The shortest Mg–Mg distance is 2.99 Å.", "Formation energy: −0.204 eV per atom, from hcp Mg (space group P6_3/mmc) and H₂ molecules.", "Magnetism: no moments survive from a start with parallel spins.", "Band gap (revPBE+D3): 3.86 eV, indirect, from a point near k = (0.14, 0.14, 0) to a point near k = (0.4, 0.4, 0.5). The least direct gap is 4.85 eV, at a point near k = (0.36, 0.36, 0.5). Here k is in the reciprocal axes of the conventional cell."]}, "run_times": {"this_calculation": ["revPBE+D3 single point, 2 runs (6 atoms): 1 s (648 k-points) and 3 s (144 k-points, spin-polarised) on 4 vCPUs.", "revPBE+D3 relaxation (6 atoms, 144 k-points, 4 steps): 5 s on 4 vCPUs (Intel Xeon).", "revPBE+D3 single point with band energies, 3 runs (6 atoms, 144 k-points): from 1 s (bands at 21 k-points) to 2 s (bands at 120 k-points) on 4 vCPUs (AMD EPYC), summing to 4 s.", "s-dftd3, D3 dispersion energies at several volumes (6 atoms): 2 s on 4 vCPUs (Intel Xeon).", "Together these used 60 vCPU-seconds."]}}